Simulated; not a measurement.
{"formula": "Ge4SeS3", "space_group": "P-1", "property": "point defect", "of": {"defect": "Fe on Ge's site", "site": ["Ge", "2i", 0.3783, 0.2492, 0.8776]}, "method": {"name": "r²SCAN+rVV10 supercell at one k-point, searched from several starting structures in PBEsol, corrected for its size, and set against HSE06's band edges, with the energies of the states that are stable or nearly so from a larger supercell of 144 atoms", "program": "VASP 6.6.1, with our DFT code for the band edges and the permittivity, and pydefect 0.10.1 for the correction", "known_error": "Twenty-nine levels of Ti to Cu, nearly all in tetrahedral semiconductors, were 0.2 eV from measured ones on average, but both in gaps of over 3.5 eV were 0.8 too high; formation energies were 0.5 eV off for Schottky and Frenkel pairs, nearly all in halides, and a like calculation of neutral oxygen vacancies was 0.8 eV off; those tests had no larger supercell."}, "notes": ["The remaining notes are on the crystal's structure and ground state.", "The gap in r²SCAN+rVV10 is typically 20 to 30% too narrow, by our tests."], "caution": "Some of these results are doubtful; see the notes after them.", "values": {"host_band_gap_eV": 1.63, "stable_charges": [0, -1, -2, -3], "further_charges_may_be_stable": true, "transition_levels": [{"charges": "0/-1", "above_valence_band_eV": 1.12, "below_conduction_band_eV": 0.51}, {"charges": "-1/-2", "above_valence_band_eV": 1.42, "below_conduction_band_eV": 0.21}, {"charges": "-2/-3", "above_valence_band_eV": 1.48, "below_conduction_band_eV": 0.15}], "formation_energy_with_fermi_level_at_valence_band_top_eV": {"0": 0.88, "-1": 2.0, "-2": 3.43, "-3": 4.91, "-4": 6.83}, "formation_energy_with_fermi_level_in_mid_gap_eV": 0.88, "growth_for_these_energies": {"favours_the_defect": "most", "chemical_potentials_from_elements_at_0_K_eV": {"Fe": -0.53, "Ge": 0.0}, "in_equilibrium_with": ["the phases into which the crystal would decompose, in its place", "elemental Ge", "solid GeSe from Alexandria", "solid Fe₂GeS₄ from our own calculations"]}, "unpaired_electrons": {"0": 4, "-1": 3, "-2": 4, "-3": 3}, "capture_of_a_carrier": {"charge_before": -1, "captures": "hole", "zero_phonon_line_eV": 1.12, "relaxation_energy_eV": 0.24, "mean_phonon_energy_meV": 21, "huang_rhys_factor": null, "classical_barrier_to_nonradiative_capture_eV": null, "emission_peak_if_radiative_eV": 0.88, "emission_width_at_300_K_eV": 0.27}}, "structure": {"cell": {"a": 5.772, "b": 5.772, "c": 11.264, "alpha": 101.97, "beta": 101.65, "gamma": 101.43}, "sites": [["Ge", "2i", 0.114, 0.2517, 0.117], ["Ge", "2i", 0.2436, 0.624, 0.6295], ["Ge", "2i", 0.2426, 0.8628, 0.3712], ["Ge", "2i", 0.3783, 0.2492, 0.8776], ["Se", "2i", 0.2989, 0.2984, 0.3498], ["S", "2i", 0.194, 0.2135, 0.6569], ["S", "2i", 0.2077, 0.6945, 0.1495], ["S", "2i", 0.2967, 0.8087, 0.8512]], "relaxed_in": "r²SCAN+rVV10", "starting_structure": "an ordered model of a disordered alloy, made by putting other elements into a structure from the Materials Project or the Crystallography Open Database and relaxing it with the learned potential PET-OMat"}, "ground_state": {"method": "r²SCAN+rVV10", "program": "our DFT code", "energy_above_hull_meV_per_atom": 27, "magnetic_order": "none"}, "notes_on_the_results": {"notes": ["Charges from +2 to −4 were calculated, in a supercell of 64 atoms whose images lie 11.5 Å apart. There, at one mean-value k-point, away from Γ, VASP relaxed 123 defect structures with PBEsol, and then, with r²SCAN+rVV10, the best at each charge that the defect held. A relaxation stops, often at its first step in the second functional, once it is predicted to gain under 4 meV more in the first or 8 meV in the second, and that gain is counted. One that runs out of steps may have up to 50 meV left. The size correction (after Kumagai and Oba) uses a static permittivity of 17 to 21 by axis. Each of three sites of Ge had its own search through the charges. The numbers here are for the site Ge4, on which the defect costs least in r²SCAN+rVV10, to within 0.1 eV, in mid-gap. Of the four sites that Ge has, only three were calculated.", "Aligned by the mean electrostatic potential, HSE06's valence-band top lies 0.18 eV below r²SCAN+rVV10's, and its conduction-band bottom 0.22 eV above r²SCAN+rVV10's, whose gap is 1.24 eV with the supercell's settings. Unless it is said below, a deep level stays put while those edges move, so its depth changes by that edge's shift.", "With r²SCAN+rVV10, VASP also relaxed the states that are stable or nearly so in a larger supercell, of 144 atoms whose images lie 15.3 Å apart, and corrected them likewise. That changed their energies by −0.11 eV at 0, −0.12 eV at −1, −0.07 eV at −2, −0.06 eV at −3 and −0.06 eV at −4. The results include those changes, while the structures, the relaxation that follows a capture and the energy of any state that wasn't run there are the first cell's. Counting from the valence-band top, the first cell alone gave (0/−1) at 1.13 eV; (−1/−2) at 1.38 eV; (−2/−3) at 1.47 eV. A still larger cell might move the formation energy by up to as much again, either way.", "Not every state passed its checks in the larger supercell: at a charge of +1, a carrier that was held in the first cell didn't stay localised there. So that cell gives no settled energy at a charge of +1. Any figure for that charge is only rough, and takes its change from the nearest states that passed, as −0.11 eV at +1.", "It isn't known whether the defect can turn positive.", "At a charge of 0, with four unpaired electrons and 91% of the atoms' spin on one Fe, it has 4 S at 2.31 to 2.57 Å, where Ge had 3 S at 2.44 Å, and lies 0.7 Å off the site. At a charge of −1, with three unpaired electrons and 95% of the atoms' spin on one Fe, it has 4 S at 2.38 to 2.52 Å and 1 Ge at 2.91 Å, where Ge had 3 S at 2.44 Å, and lies 0.7 Å off the site, and one S atom has moved 0.8 Å towards the defect's site. At a charge of −2, with four unpaired electrons and 88% of the atoms' spin on one Fe, it has 4 S at 2.39 to 2.69 Å and 2 Ge at 2.53 to 2.80 Å, where Ge had 3 S at 2.44 Å, and lies 0.7 Å off the site. At a charge of −3, with three unpaired electrons and 94% of the atoms' spin on one Fe, it has 4 S at 2.43 to 2.67 Å and 2 Ge at 2.49 to 2.52 Å, where Ge had 3 S at 2.44 Å, and lies 0.8 Å off the site.", "These energies put the crystal 27 meV per atom above its competing phases of other formulas, which is within the functional's error, so it is taken as level with them, which narrows the chemical potentials' range or fixes them.", "At a charge of −1 the defect can capture a hole from the valence-band top, which frees 1.12 eV. The atoms then move, by 4.3 amu^½ Å in mass-weighted distance, and give 0.24 eV to phonons, so the emission peaks at 0.88 eV. Of that relaxation, 0.06 eV is the correction for the cell's size, mostly for the ions' polarisation beyond it. The motion and its forces are only those within the cell. By the forces that set off that motion, the phonons' mean energy is 21 meV. That makes the band 0.17 eV wide at half its height in the cold, and 0.27 eV at 300 K. The classical barrier to capture and the Huang–Rhys factor are too sensitive to the small forces that were left on the initial structure to be given. Any error in HSE06's gap passes into these energies. Stiff modes rule the phonons' mean energy, so a Huang–Rhys factor made from it would be a lower bound. This isn't the light of a transition within Fe's own d or f shells, which wasn't calculated. In our tests in GaN, this method's emission peaks were 0.15 to 0.9 eV too low.", "Where Fe has a partly filled d or f shell, its levels are less sure, since r²SCAN misplaces such a shell. That near the conduction-band bottom, and at so high a charge, (−1/−2) and (−2/−3) may not lie in the gap at all, given the error of the correction for the cell's size.", "The levels on the other sites are only for information, and are from r²SCAN+rVV10's energies in the first supercell, counted from HSE06's valence-band top. On Ge1 it costs 0.02 eV less in mid-gap, and has (0/−1) at 1.11 eV; (−1/−2) at 1.34 eV; (−2/−3) at 1.48 eV. On Ge3 it costs 0.06 eV more in mid-gap, and has (+1/0) at 0.03 eV; (0/−1) at 1.18 eV; (−1/−2) at 1.45 eV.", "These numbers aren't settled, and are only for information. With the Fermi level at the valence-band top, the formation energy came out at 0.92 eV at a charge of +1.", "At a charge of −4, where it isn't stable, the last carriers may be the band's own, which only so small a cell holds near the defect. The level (−1/−2) lies inside r²SCAN's own conduction band, and would leave the gap if it moved with that edge to HSE06's. The level (−2/−3) lies inside r²SCAN's own conduction band, and would leave the gap if it moved with that edge to HSE06's. The charge −2 is stable by only 0.03 eV, which is within this method's error, so it may not be stable at all. An electron that might trap itself beside it wasn't sought. Only the nearest neighbours are listed, so longer bonds may be left out. An element's sites are numbered in the order in which the structure lists them."]}, "run_times": {"this_property": ["Our DFT code, r²SCAN single point, 2 runs (16 atoms): 17 s (32 k-points) and 72 s (120 k-points) on 4 vCPUs (Intel Xeon).", "Our DFT code, r²SCAN single point with band energies (16 atoms, 32 k-points, bands at 139 k-points): 3 s on one H100 GPU.", "Our DFT code, r²SCAN single point with band energies, 3 runs (16 atoms): from 23 s (32 k-points, bands at 15 k-points) to 30 s (64 k-points, bands at 4 k-points) on 4 vCPUs (Intel Xeon), summing to 81 s.", "Our DFT code, HSE06 single point with band energies (16 atoms, 60 k-points, bands at 6 k-points): 4.5 min on 32 vCPUs (AMD EPYC).", "Our DFT code, r²SCAN DFPT Γ-point phonons, permittivity and Born charges with their ground state (16 atoms, 84 k-points, further k-points of its own for the field's response): 2.9 min on 16 vCPUs (AMD EPYC).", "pydefect, finite-size charge corrections, 143 runs: 1 to 3 s each on 4 vCPUs, summing to 5.2 min.", "Its runs, timed or not, include those on the perfect crystal, and any on an element, but not those behind its hull of competing phases."]}}